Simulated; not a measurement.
{"step": "Ni(tmeda)Cl2* → Ni(CH3N(CH2)CH2CH2N(CH3)CH3)Cl2* + H*", "covered_by": "Ni*, 12 in the cell, or 7.8 a nm²", "abbreviations": {"tmeda": "tetramethylethylenediamine, C6H16N2"}, "face": "NiSi(111)", "about": "Part of a network of reactions for the thermal atomic layer deposition of NiSi on itself. The slab was cut from the crystal at rev-vdW-DF2's lattice (a = 5.156, b = 3.364, c = 5.600 Å), and is 8.2 Å thick, with its lowest 57% of atoms held and Ni and Si outermost. In rev-vdW-DF2 it had the lowest surface energy, by only 1 to 3%, of 39 endings of 9 low-index faces that aren't polar, each in its smallest cell, at chemical potentials midway between those of the film's equilibria with its two neighbouring solids. In rev-vdW-DF2's tests of this slab with Cl, CO and an adatom, a finer k-mesh than the energies' moved an energy of adsorption by up to 0.01 eV (0.8%), a wider cell (where the site was the same) by 0.009 eV (0.7%), and more held layers by 0.03 eV (2.3%), where the percentages are of those energies' mean size.", "method": "Plane-wave PAW DFT in our DFT code. rev-vdW-DF2 made the structures and vibrations, from starts that learned potentials proposed, and r²SCAN+rVV10, optB88-vdW and RPBE are single points on those structures. optB88-vdW is close kin to rev-vdW-DF2, so their agreement shows little. RPBE has no dispersion, so it binds large fragments too weakly, to the slab and to each other. A star marks what is adsorbed. Energies are electronic, with no zero-point energy unless they say so. PET-MAD ran with D3 dispersion. The slab is Ni56Si64, with its lowest 68 atoms held, in a cell of 1.54 nm² by 27.5 Å, with a dipole correction. Its k-mesh is 2×2 shifted for structures and 3×3 shifted for energies, which are extrapolated from a Gaussian smearing of 0.2 eV. Each energy had a search for lower electronic states. rev-vdW-DF2's also tested for a magnet, and the other methods have spin only where it found one. But r²SCAN+rVV10, which favours magnets, was tried with spin on this layer in any case. In a bond or a structure the slab's atoms are marked (s) and the layer's (l), and z is from the slab's highest atom under the layer alone. Atoms count as bonded within 1.22 times the sum of their covalent radii plus 0.1 Å, and hollows of different stacking aren't told apart. Wavenumbers are with the slab held still, so by the reduced mass the stretch of a bond to one of its atoms is too low, by up to about half where that atom is much the lighter. The layer is held still too, so the stretch of a heavy atom's bond to one of its light atoms can be several times too low. The layer serves as the surface. Its atoms stay near their places in the lowest arrangement found in which all touch the slab, and none of the slab's moves by over about 1.8 Å. Each energy is taken against that layer alone. Whatever the equation names is added to the whole layer. Whether such a layer would form, or last at a process's temperature, isn't tested here. Each reactant and product is at its lowest found, in a cell of its own with the whole layer. But Ni(tmeda)Cl2* was sought by landing the free molecule, so a lower form may lie behind a barrier. A path may pass through such a form, and the values still count from the given one.", "the_layer_alone_in_rev-vdW-DF2": {"copies_by_their_bonds": {"Ni to 4 Ni and 4 Si": 4, "Ni to 1 Ni and 4 Si": 4, "Ni to 2 Ni and 3 Si": 4}, "contacts_of_bonding_length_between_copies": {"Ni–Ni": 12}, "it_rebuilds_the_face": "It moves atoms of the slab by up to about 1.1 Å."}, "search": "The learned potential PET-MAD began 18 scans and 40 guesses with the bonds half made, and refined the lowest. DFT tried 2 of its lowest paths, and a lower one may exist. Moves between sites are taken to be faster than the step.", "known_errors": ["Against 15 barriers of small molecules on Ru, Rh, Ir and NiAl, derived from measurements (three are those of functionals that match molecular beams, one of them RPBE), the mean absolute error was 0.41 eV (46% of the mean size) in rev-vdW-DF2, 0.50 (55%) in r²SCAN+rVV10, 0.35 (39%) in optB88-vdW and 0.16 (18%) in RPBE. On average rev-vdW-DF2 put the 7 from the gas 0.56 eV (77%) too low, the 5 splittings on the surface 0.29 eV (31%) too low and the 3 recombinations 0.28 eV (22%) too high. In rev-vdW-DF2, 29 differences between them of over 0.2 eV (0.87 on average) were 58% off, and 86% had the right sign. So rev-vdW-DF2 missed our pass mark (0.2 eV and 25%, with differences under 50% off and 85% right in sign). RPBE met it. Trends between faces are barely tested. No measured case had a halogen, a precursor or a large ligand, or was on Mo or a silicide.", "In all 26 whole reactions that were checked against tabulated enthalpies (of metal halides, carbonyls and RuO₄), all four methods put the way from the gaseous precursor to the film too far uphill, by a mean 1.6 to 1.9 eV a molecule (47% to 57% of the mean size). Their spread doesn't show this error, and how it's shared among the steps is unknown.", "That check is of clean faces. Among spectators only two values were checked, water's binding among O on Ru and CO's barrier to burning among O on Rh (with 0.44 of a layer, against the measured 0.5), and the mean absolute error was 0.18 eV (20% of the mean size) in rev-vdW-DF2, 0.33 (37%) in r²SCAN+rVV10, 0.18 (21%) in optB88-vdW and 0.27 (30%) in RPBE. These are too few for a pass.", "A lower arrangement may exist. A fragment that is no step's reactant has seldom had such a start.", "It found one for 1 of the 2 that had none.", "In 14 random cases with no spin in the narrower cells, VASP's r²SCAN+rVV10 gave the saddles' heights over their two ends within 0.008 eV of this program's on average (1.0% of their mean size), and 0.04 eV at worst."], "outcome": "The top is a saddle that was converged on DFT's forces, with a negative curvature along its mode. DFT relaxations from its two sides gave the structures before and after it. Those could stop at 0.05 eV/Å, so either may be a shelf and no true minimum.", "top_above_the_reactants_eV": {"covered": {"rev-vdW-DF2": 1.07, "r²SCAN+rVV10": 0.92, "optB88-vdW": 1.15, "RPBE": 1.25, "range": "0.33 eV, 30% of their mean size (0.23 eV without RPBE)"}}, "top_above_the_free_molecule_eV": {"covered": {"rev-vdW-DF2": -1.7, "r²SCAN+rVV10": -1.69, "optB88-vdW": -1.75, "RPBE": 0.29, "range": "2.04 eV, 150% of their mean size (0.06 eV without RPBE)", "signs": "differ, but only by RPBE's"}, "clean": {"r²SCAN+rVV10": -0.45, "optB88-vdW": -0.61, "RPBE": 1.44}}, "rise_of_the_top_from_the_clean_face_eV": {"r²SCAN+rVV10": -1.24, "optB88-vdW": -1.14, "RPBE": -1.15, "signs": "agree"}, "rates": {"about": "By transition-state theory, at kT/h over the highest in free energy of the top and the two sides, with no tunnelling, diffusion or count of equivalent paths. Where two fragments meet, a constant is per site, and is to be multiplied by both coverages. The adsorbate's atoms vibrate harmonically on a rigid slab, with imaginary modes and those under 50 cm⁻¹ raised to that, which understates the entropy of what is loosely bound. They leave out the layer's own vibrations and the entropy of its arrangements. The products apart have no energy here, so no rise to them is counted.", "°C": [200, 300, 400], "forward": {"rev-vdW-DF2_zero_point_change_to_the_top_eV": -0.18, "rev-vdW-DF2_prefactor_over_the_top_at_300_°C_per_s": "3.0e+12", "log10_rate_constant_per_s": {"rev-vdW-DF2": [3.0, 4.7, 5.9], "r²SCAN+rVV10": [4.5, 6.0, 7.0], "optB88-vdW": [2.0, 3.9, 5.2], "RPBE": [1.1, 3.1, 4.5], "range": [3.4, 2.9, 2.5], "range_without_RPBE": [2.5, 2.1, 1.8]}}, "from_the_gas": {"about": "Of an ideal gas that is trapped at every collision, and then either leaves or takes this step, on 15 sites a nm².", "collisions_per_site_and_s_at_10_Pa": [5200.0, 4700.0, 4300.0], "log10_chance_per_collision": {"rev-vdW-DF2": [0.0, 0.0, 0.0], "r²SCAN+rVV10": [0.0, 0.0, 0.0], "optB88-vdW": [0.0, 0.0, 0.0], "RPBE": [-6.7, -6.2, -5.9], "range": [6.7, 6.2, 5.9], "range_without_RPBE": [0.0, 0.0, 0.0]}}}, "in_rev-vdW-DF2": {"apart": {"Ni(tmeda)Cl2*": "Ni to 1 Ni and 1 Si; Cl to 1 Ni (×2)"}, "along_the_path": {"before": {"eV_against_the_top_on_the_structures_mesh": -1.07, "parting_C22–H25_Å": 1.1, "bonded": "Ni to 1 Ni and 1 Si; Cl to 1 Ni (×2)"}, "top": {"eV_against_the_top_on_the_structures_mesh": 0.0, "parting_C22–H25_Å": 1.65, "bonded": "Ni to 1 Ni and 1 Si; C to 1 Ni; H to 2 Ni; Cl to 1 Ni (×2)"}, "after": {"eV_against_the_top_on_the_structures_mesh": -0.11, "parting_C22–H25_Å": 2.3, "bonded": "Ni to 1 Ni and 1 Si; C to 1 Ni; H to 2 Ni and 1 Si; Cl to 1 Ni (×2)"}}, "at_the_top": {"bonds_to_the_slab_Å": {"Ni1–Si(s)": [2.44], "Ni1–Ni(l)": [2.73], "C22–Ni(l)": [2.06], "H25–Ni(l)": [1.52, 1.75], "Cl26–Ni(l)": [2.21], "Cl27–Ni(l)": [2.28]}, "own_bonds_Å": {"Ni1–N6": 2.12, "C2–N6": 1.48, "N6–C7": 1.49, "N6–C11": 1.5, "C11–C14": 1.51, "C14–N17": 1.47, "N17–C18": 1.48, "N17–C22": 1.47, "Ni1–Cl26": 2.43, "Ni1–Cl27": 2.28}, "bader_charge_e": -0.49, "bader_charges_e": {"Ni1": 0.58, "C2": 0.28, "N6": -0.92, "C7": 0.3, "C11": 0.29, "C14": 0.32, "N17": -0.94, "C18": 0.3, "C22": 0.13, "Cl26": -0.53, "Cl27": -0.53}, "work_function_eV": {"the_layer_alone": 4.9, "with_it": 3.92}, "moment_of_the_cell_μB": 1.03, "wavenumbers_cm-1": "510i 44 50 59 74 94 104 118 135 147 157 175 199 207 216 222 239 240 255 271 304 322 343 350 410 418 449 454 486 551 590 761 777 811 918 937 970 985 999 1053 1066 1082 1085 1129 1141 1160 1187 1215 1240 1254 1285 1339 1365 1383 1387 1414 1415 1420 1428 1432 1439 1441 1446 1450 1468 1710 2855 2883 2885 2904 2909 2939 2942 2995 3001 3008 3011 3013 3039 3050 3064", "structure_Å": "Ni1 0.00 0.00 2.40; C2 1.96 -2.27 2.45; H3 1.39 -2.74 1.64; H4 2.53 -3.05 2.99; H5 2.66 -1.55 2.01; N6 1.04 -1.57 3.37; C7 1.85 -1.05 4.50; H8 2.64 -0.41 4.11; H9 1.21 -0.46 5.18; H10 2.29 -1.90 5.06; C11 0.05 -2.57 3.90; H12 0.49 -3.59 3.84; H13 -0.11 -2.36 4.97; C14 -1.27 -2.55 3.16; H15 -1.96 -3.28 3.63; H16 -1.15 -2.85 2.11; N17 -1.86 -1.20 3.17; C18 -2.03 -0.66 4.53; H19 -2.51 0.33 4.46; H20 -2.66 -1.32 5.15; H21 -1.06 -0.52 5.03; C22 -3.16 -1.20 2.50; H23 -3.74 -0.32 2.82; H24 -3.73 -2.11 2.76; H25 -2.74 -0.29 1.18; Cl26 1.82 1.60 2.66; Cl27 -1.47 1.72 2.11; Si(s) 0.83 -0.13 0.11; Ni(l) -1.53 0.49 0.20; Ni(l) -3.29 -1.52 0.47; Ni(l) 2.48 1.47 0.56"}}, "notes": ["Each method takes the free molecule at its own lowest spin, with 0 unpaired electrons in rev-vdW-DF2, but 2 in r²SCAN+rVV10 and 2 in RPBE. On the surface they all began from rev-vdW-DF2's spin, so one that favours another may bind it too weakly, by up to several tenths of an eV.", "The two faces' tops are bound in unlike ways, so their difference includes a change of path."], "doubts": ["Some of these results are doubtful; see the notes after them."], "notes_on_the_results": {"doubts": ["In rev-vdW-DF2 1 of 4 starts of Ni(tmeda)Cl2* didn't stay as they were. The lowest of those became Ni(tmeda)Cl* + Cl*, 0.62 eV below the given state, which may be short-lived.", "On PET-MAD 12 of 112 starts of Ni(tmeda)Cl2* broke up, so it may split as it lands. Its state is only the lowest that stayed whole."]}, "run_times": ["a search for a fragment's layers with the learned potential PET-MAD (157 atoms): 8,563 s on 16 vCPUs (AMD EPYC).", "anneals by molecular dynamics, and relaxations with a learned potential, and not DFT (132 atoms): 110 s on one shared H100.", "relaxations with a learned potential, and not DFT (132 atoms): 2 s on one shared H100.", "rev-vdW-DF2 relaxation of a slab in our DFT code, 4 runs (132 atoms): 207 to 671 s each on 16 vCPUs (AMD EPYC, Intel Xeon).", "rev-vdW-DF2 single point on a slab in our DFT code, with a search for lower electronic states, 3 runs (132 atoms): 91 to 1,531 s each on 16 vCPUs (Intel Xeon).", "a search for a fragment's poses with the learned potential PET-MAD (159 atoms): 2,483 s on 16 vCPUs (Intel Xeon).", "a search for a step's saddles with the learned potential PET-MAD (159 atoms): 1,702 s on 16 vCPUs (AMD EPYC).", "rev-vdW-DF2 search for a saddle and its ends in our DFT code, with the learned potential PET-MAD choosing the steps (159 atoms): 7,264 s on 16 vCPUs (Intel Xeon).", "r²SCAN+rVV10 single point on a slab in our DFT code, with a search for lower electronic states (132 atoms): 255 s on 16 vCPUs (AMD EPYC).", "optB88-vdW single point on a slab in our DFT code, with a search for lower electronic states (132 atoms): 203 s on 16 vCPUs (Intel Xeon).", "RPBE single point on a slab in our DFT code, with a search for lower electronic states (132 atoms): 84 s on 16 vCPUs (AMD EPYC).", "r²SCAN+rVV10 single point on a slab in our DFT code, with a search for lower electronic states, 2 runs (132 to 159 atoms): 396 to 517 s each on 32 vCPUs (AMD EPYC).", "rev-vdW-DF2 single point on a slab in our DFT code, with a search for lower electronic states (159 atoms): 439 s on 32 vCPUs (AMD EPYC).", "optB88-vdW single point on a slab in our DFT code, with a search for lower electronic states (159 atoms): 293 s on 32 vCPUs (AMD EPYC).", "RPBE single point on a slab in our DFT code, with a search for lower electronic states (159 atoms): 296 s on 32 vCPUs (AMD EPYC).", "rev-vdW-DF2 force constants of an adsorbate by finite differences in our DFT code, 5 runs (159 atoms): 1,358 to 3,117 s each on 16 vCPUs (AMD EPYC, Intel Xeon)."]}